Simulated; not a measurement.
{"formula": "KBrF6", "space_group": "R-3m", "property": "relaxed structure and formation energy", "method": {"name": "r²SCAN", "program": "dft", "known_error": "On oxides and halides in our tests, it missed measured formation enthalpies by 0.07 eV per atom and volumes by 1% on average. Its competing phases and elements may have used any of our builds. Put on one zero, their energies agreed within 0.13 meV per atom in nine of ten, but about one magnetic run in fifty ended in another state."}, "notes": ["The hull is built from a list of measured and predicted phases of these elements, in the same method. Most of those were relaxed by a learned potential and then loosely by DFT, which in a few left the potential's cell as it was.", "The formation energy is relative to bcc K, solid Br₂ and F₂ molecules.", "The gap of a halide in r²SCAN is typically 25 to 35% too narrow, by our tests."], "values": {"formation_energy_eV_per_atom": -1.562, "energy_above_hull_meV_per_atom": 0, "cohesive_energy_eV_per_atom": 2.49, "band_gap_eV": 4.09, "gap_is_direct": false, "least_direct_gap_eV": 4.12, "density_g_per_cm3": 3.2, "volume_Å3_per_atom": 15.11, "magnetic_order": "none", "dimensions_of_bonding": 3, "is_polar": false, "nearest_neighbours_Å": {"Br–F": 1.88, "K–F": 2.87}, "neighbours": {"K": "12 F (6 at 2.87 and 6 at 2.94 Å)", "Br": "6 F at 1.88 Å [BrF₆ octahedron]", "F": "1 Br at 1.88 Å and 2 K at 2.87 and 2.94 Å"}, "lowest_mixture_of_other_formulas": [{"formula": "KBr2F11", "space_group": "I4/mcm", "share_of_atoms": 0.875, "formation_energy_eV_per_atom": -1.31, "structure_is_from": "Alexandria"}, {"formula": "KF", "space_group": "Fm-3m", "share_of_atoms": 0.125, "formation_energy_eV_per_atom": -2.929, "structure_is_from": "the Materials Project"}], "energy_above_that_mixture_meV_per_atom": -50}, "structure": {"cell": {"a": 7.583, "c": 7.282}, "sites": [["K", "3a", 0, 0, 0], ["Br", "3b", 0, 0, 0.5], ["F", "18h", 0.1149, 0.8851, 0.6538]], "relaxed_in": "r²SCAN", "before_relaxation": {"source": "a calculated one from the Alexandria database", "space_group": "C2/m", "cell": {"a": 10.278, "b": 6.293, "c": 6.061, "beta": 123.41}, "sites": [["K", "2a", 0, 0, 0], ["Br", "2d", 0, 0.5, 0.5], ["F", "4i", 0.307, 0, 0.1645], ["F", "8j", 0.077, 0.2869, 0.3794]]}}, "notes_on_the_results": {"notes": ["DFT reaches this structure both by itself and after a learned potential has taken the relaxation's first steps. No distortion of lower symmetry was looked for, except any that an order of spins or orbitals brings, so the crystal may be unstable against one.", "The crystal's relaxation began in space group C2/m with 8 atoms in the primitive cell, and ended within 0.03 Å of the higher symmetry of space group R-3m.", "Another structure of this formula, one built by analogy with a form of CsBrF₆, in space group R-3, lies 3 meV per atom below the crystal, which counts as a tie, and its volume is about 4% smaller.", "No moments survive from a start with parallel spins.", "The band gap is indirect, from a point near k = (0.02, 0, 0.85) to the zone-boundary point k = (0.5, 0.5, 0). The least direct gap lies at a point near k = (0, 0.08, 0.79). Here k is in the reciprocal axes of the conventional cell."]}, "run_times": {"relaxation_and_ground_state": ["The learned potential PET-MAD, first guess at the structure, which DFT may not use (8 atoms): 19 s on 4 vCPUs (AMD EPYC).", "r²SCAN single point, 2 runs (8 atoms, spin-polarised): 7 s (80 k-points) and 9 s (60 k-points) on 4 vCPUs (Intel Xeon).", "r²SCAN relaxation, 3 runs (8 atoms): from 6 s (48 k-points, 2 steps) to 21 s (48 k-points, 14 steps) on 4 vCPUs (Intel Xeon), summing to 44 s.", "r²SCAN relaxation (8 atoms, 336 k-points, 2 steps): 9 s on 16 vCPUs (Intel Xeon).", "r²SCAN single point with band energies, 3 runs (8 atoms, 84 k-points): from 7 s (bands at 54 k-points) to 12 s (bands at 151 k-points) on 4 vCPUs (Intel Xeon), summing to 27 s.", "Together these used 9.5 vCPU-minutes."]}}